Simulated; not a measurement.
{"formula": "TiOCl", "space_group": "Pmmn", "property": "one free layer's structure and bands, and the energy to peel it off the crystal", "method": {"name": "r²SCAN+U+rVV10 (U = 1.4 eV on Ti), with HSE06 for the gap that is marked so", "program": "dft", "known_error": "Layers with moments or a Hubbard U are all but untested against measurement, and in our tests of r²SCAN+rVV10 on others its exfoliation energies lay within the wide scatter of measurements for three crystals and 35% under the one measurement for a fourth, the gaps of 11 monolayers were on average a fifth narrower than tunnelling spectra give on a substrate (which itself narrows them), and the ionisation energies of three dichalcogenides were within 0.15 eV of the usual values on a substrate, so that with the narrow gaps their affinities came out 0.4 to 0.6 eV too large, while wide-gap BN's ionisation energy was 1.5 eV too small. Those tests were all without HSE06."}, "notes": ["The gap is called direct or indirect in the zone of the layer's magnetic cell.", "X lies along the layer's a, and Y along its b.", "Here k is in the reciprocal vectors of the layer's cell.", "The layer's gap and levels depend on the Hubbard U, and on the program: in our tests on three such layers, two programs' gaps differed by 0.03 to 0.5 eV.", "The layer's values leave out spin–orbit coupling.", "The free layer keeps the order of spins that it has within the crystal, and no other was tried.", "The shortest contact between the crystal's layers is Cl–Cl.", "The layer was relaxed with about 14 Å of vacuum between its images, keeping its symmetry, and wasn't tested for distortions or unstable vibrations. Its cell is converged to about 0.3% by its stress, with any steps made between relaxations in fixed cells.", "The space group and the ground state are the bulk crystal's, as are the sizes of the errors in the later notes, though their warnings about the method hold for the layer too.", "The remaining notes are on the crystal's structure and ground state.", "r²SCAN+U+rVV10 can choose the wrong magnetic order, or give one to a crystal that really has none.", "A U can give moments to a compound with one d electron that really has none, as it does the metal SrVO₃, and VO₂, whose ions really pair."], "caution": "Some of these results are doubtful; see the notes after them.", "values": {"exfoliation_energy_meV_per_Å2": 14.2, "exfoliation_energy_meV_per_atom": 31, "layer_band_gap_eV": 1.42, "layer_gap_is_direct": null, "layer_least_direct_gap_eV": 1.48, "layer_least_direct_gap_at": "Y", "layer_band_gap_hse06_eV": 2.36, "layer_ionisation_energy_eV": 6.15, "layer_electron_affinity_eV": 4.74, "layer_magnetic_order": "antiferromagnetic", "layer_thickness_between_outermost_nuclei_Å": 5.35, "layer_strain_when_freed_percent": {"least": -0.3, "greatest": 0.0}, "layer_spacing_in_the_crystal_Å": 7.97, "shortest_contact_between_layers_Å": 3.66}, "structure": {"free_layer": {"layer_group_in_its_standard_setting": "pmmn", "cell": {"a": 3.774, "b": 6.811, "gamma": 90.0}, "columns": ["element", "x", "y", "height_Å", "moment_within_its_sphere_μB"], "atoms": [["Ti", 0.25, 0.375, -0.962, -0.68], ["Ti", 0.25, 0.875, -0.962, 0.68], ["Ti", 0.75, 0.1253, 0.962, 0.68], ["Ti", 0.75, 0.6253, 0.962, -0.68], ["O", 0.75, 0.3753, -0.438, 0.03], ["O", 0.75, 0.8753, -0.438, -0.03], ["O", 0.25, 0.125, 0.438, -0.03], ["O", 0.25, 0.625, 0.438, 0.03], ["Cl", 0.25, 0.1251, -2.676, 0.0], ["Cl", 0.25, 0.6251, -2.676, 0.0], ["Cl", 0.75, 0.3752, 2.676, 0.0], ["Cl", 0.75, 0.8752, 2.676, 0.0]], "relaxed_in": "r²SCAN+U+rVV10 (U = 1.4 eV on Ti)"}, "bulk_crystal": {"origin_choice": 2, "cell": {"a": 3.414, "b": 3.774, "c": 7.973}, "sites": [["Ti", "2a", 0.25, 0.25, 0.1204], ["O", "2b", 0.25, 0.75, 0.0549], ["Cl", "2b", 0.25, 0.75, 0.6654]], "relaxed_in": "r²SCAN+U+rVV10 (U = 1.4 eV on Ti)", "starting_structure": "a measured one from the Crystallography Open Database"}}, "ground_state": {"method": "r²SCAN+U+rVV10", "program": "dft", "energy_above_hull_meV_per_atom": 0, "magnetic_order": "antiferromagnetic"}, "notes_on_the_results": {"notes": ["The layer's gap comes out indirect, with its valence top at a point near k = (0.19, 0.5) and its conduction bottom at Γ, but by under 0.1 eV, too little for the method to settle.", "In HSE06, by the DFT code, at the same positions and without spin–orbit coupling, the layer's gap is 2.36 eV. The crystal's gap in HSE06 is 2.33 eV.", "The cell given is the layer's magnetic one, with 2 times the area of its chemical cell.", "Its electrons with a Hubbard U keep the orbitals that they fill in the crystal."]}, "run_times": {"this_property": ["r²SCAN+U+rVV10 single point, 3 runs (12 atoms, 96 k-points, spin-polarised): 10 to 12 s each on 16 vCPUs (AMD EPYC), summing to 33 s.", "r²SCAN+U+rVV10 single point, 2 runs (12 atoms, 24 k-points, spin-polarised, cell with vacuum): 30 to 35 s each on 4 vCPUs (AMD EPYC).", "r²SCAN+U+rVV10 relaxation in a fixed cell, 4 runs (12 atoms, 24 k-points, spin-polarised, cell with vacuum): from 17 s (3 steps) to 27 s (5 steps) on 16 vCPUs (AMD EPYC), summing to 82 s.", "r²SCAN+U+rVV10 single point with band energies, 3 runs (12 atoms, 24 k-points, spin-polarised, cell with vacuum): from 20 s (bands at 30 k-points) to 31 s (bands at 52 k-points) on 16 vCPUs (AMD EPYC), summing to 78 s.", "HSE06 single point with band energies, 2 runs (12 atoms, spin-polarised): 34 s (36 k-points, bands at 3 k-points) and 44 s (18 k-points, bands at 2 k-points, cell with vacuum) on 16 vCPUs (AMD EPYC).", "Together these used 77 vCPU-minutes."]}}